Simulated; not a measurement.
{"formula": "K2Ag2HfTe4", "space_group": "C222", "property": "electric field gradients and quadrupole couplings", "method": {"name": "r²SCAN+rVV10", "program": "dft", "known_error": "In our tests on 74 crystals, 83 quadrupole couplings of various elements lay typically 10% from the measured ones, and within 25% four times in five, though small ones can be far off."}, "notes": ["The gradients are for atoms at rest. Vzz is the tensor's principal value of largest size. A coupling is the size of eQVzz/h, for the isotope's tabulated quadrupole moment Q (Stone, IAEA, INDC(NDS)-0833, 2021). A site's number counts its element's sites in the structure's order.", "Spin–orbit coupling is left out, which can move the gradients at and beside Hf and Te. In our tests it moved some heavy elements' by next to nothing, and Bi's in Bi₂Se₃ by over half.", "The remaining notes are on the crystal's structure and ground state.", "r²SCAN+rVV10 puts Cu's and Ag's filled d levels too high, so such a compound's gap is typically 0.6 to 1.1 eV too narrow, and can close."], "caution": "Some of these results are doubtful; see the notes after them.", "values": {"sites": {"K": {"Vzz_1e21_V_per_m2": -0.51, "asymmetry": 0.77, "Vzz_axis": "at 18° to its shortest bond (to Te)", "isotope": "39K", "quadrupole_coupling_size_MHz": 0.743, "highest_NQR_line_MHz": 0.406}, "Ag1": {"Vzz_1e21_V_per_m2": -2.9, "asymmetry": 0.42}, "Ag2": {"Vzz_1e21_V_per_m2": -2.98, "asymmetry": 0.45}, "Hf": {"Vzz_1e21_V_per_m2": -1.29, "asymmetry": 0.35, "isotope": "177Hf", "quadrupole_coupling_size_MHz": 105, "highest_NQR_line_MHz": 22.2}, "Te": {"Vzz_1e21_V_per_m2": 15.0, "asymmetry": 0.84}}}, "structure": {"cell": {"a": 6.384, "b": 14.594, "c": 6.373}, "sites": [["K", "4k", 0.25, 0.25, 0.2517], ["Ag", "2a", 0, 0, 0], ["Ag", "2c", 0.5, 0, 0.5], ["Hf", "2b", 0, 0.5, 0], ["Te", "8l", 0.2423, 0.3864, 0.7579]], "relaxed_in": "r²SCAN+rVV10", "starting_structure": "a calculated one, made by putting other elements into a structure from the Materials Project or the Crystallography Open Database and relaxing it with the learned potential PET-OMat"}, "ground_state": {"method": "r²SCAN+rVV10", "program": "dft", "energy_above_hull_meV_per_atom": 16, "magnetic_order": "none"}, "notes_on_the_results": {"notes": ["Where the asymmetry is near 1, Vzz's sign and axis say little."]}, "run_times": {"this_property": ["r²SCAN+rVV10 single point with electric field gradients (9 atoms, 128 k-points): 71 s on 4 vCPUs (Intel Xeon)."]}}